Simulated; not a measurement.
{"series": "Knocking Ga, kicked with any ligands of its own, off bare amorphous InGaZnO₄, along the normal, after a modification (O replaced by 2 Br)", "what_changes": "the coverage, and with it the site", "about": "These values are gathered from the members' own records, and the series may have further members that aren't given here. A pair of members is compared in the methods that have both. The methods disagree on it if two put it in opposite orders, each by more than any stated margin, and it's otherwise too close to tell if one is within that margin. Signs are counted likewise. A percentage is null where the mean size is within the margin. Agreement between methods doesn't show that they're right.", "quantities": [{"quantity": "the least kick that takes it off, in eV", "methods_and_checks": ["Molecular dynamics in r²SCAN in VASP, on few k-points, with each threshold found to within 3%. Where surfaces are compared, each has one site, chosen for its few bonds to the host, and beside a foreign atom if any is. It needn't be the easiest site. A group's atoms all get the same velocity, and the threshold for a recoil of just one of them could be quite different. A sample was searched again in other functionals. Three thresholds in r²SCAN were checked against electron-beam damage. A threshold's largest part is the energy to free an atom, which was checked by 24 elements' cohesive energies, without zero-point or spin–orbit terms. In r²SCAN those are a mean of 0.36 eV (6%) off, and the differences between elements 0.51 eV (25%), of which 94% have the right sign. The three thresholds meet the marks that were set beforehand, and those differences miss theirs, of 20%. Neither check has a surface of this sort, so it's unchecked."], "members": [{"member": "none: Ga from atom 80, with 4 bonds to O", "note": "It probably has to squeeze past another atom.", "r²SCAN": 14.7, "PBEsol": 14.6, "RPBE": 12.6}, {"member": "4 in the cell, or 3.4 per nm²: GaBr from atom 84, with 3 bonds to Br and O", "note": "A weaker kick tears the group apart, so this doesn't show how strongly its leading atom is held. It probably has to squeeze past another atom. Its own record lists doubts.", "r²SCAN": 17.6}]}, {"quantity": "the frozen removal energy, in eV", "methods_and_checks": ["In VASP, on few k-points. The energy to take the kicked atoms far away with every atom frozen, theirs and the slab's, as single points on the r²SCAN structure. The slab and the free atoms are each neutral, and each the lowest that a few starting spins led to. The other methods start from r²SCAN's electronic states, and only rVV10 has long-range dispersion. Nothing relaxes, so it's more than a desorption energy. It can't be measured."], "members": [{"member": "none: Ga from atom 80, with 4 bonds to O", "r²SCAN": 11.96, "r²SCAN+rVV10": 12.16, "PBEsol": 12.07, "RPBE": 10.29, "HSE06": 12.18}, {"member": "4 in the cell, or 3.4 per nm²: GaBr from atom 84, with 3 bonds to Br and O", "note": "Its own record lists doubts.", "r²SCAN": 7.21, "r²SCAN+rVV10": 7.62, "PBEsol": 6.95, "RPBE": 5.42, "HSE06": 7.22}], "agreement": {"margin": 0.1, "all methods": {"on_each_member's_sign": {"agree": 2, "disagree": 0}, "on_each_pair's_order": {"agree": 1, "disagree": 0}}, "r²SCAN+rVV10 against r²SCAN": {"on_each_member's_sign": {"agree": 2, "disagree": 0}, "on_each_pair's_order": {"agree": 1, "disagree": 0}, "mean_difference": 0.305, "mean_absolute_difference_as_percent_of_the_mean_size": 3.2, "mean_absolute_difference_in_changes_between_members_as_percent_of_their_mean_size": 4.4}, "PBEsol against r²SCAN": {"on_each_member's_sign": {"agree": 2, "disagree": 0}, "on_each_pair's_order": {"agree": 1, "disagree": 0}, "mean_difference": -0.075, "mean_absolute_difference_as_percent_of_the_mean_size": 1.9, "mean_absolute_difference_in_changes_between_members_as_percent_of_their_mean_size": 7.8}, "RPBE against r²SCAN": {"on_each_member's_sign": {"agree": 2, "disagree": 0}, "on_each_pair's_order": {"agree": 1, "disagree": 0}, "mean_difference": -1.73, "mean_absolute_difference_as_percent_of_the_mean_size": 18.0, "mean_absolute_difference_in_changes_between_members_as_percent_of_their_mean_size": 2.5}, "HSE06 against r²SCAN": {"on_each_member's_sign": {"agree": 2, "disagree": 0}, "on_each_pair's_order": {"agree": 1, "disagree": 0}, "mean_difference": 0.115, "mean_absolute_difference_as_percent_of_the_mean_size": 1.2, "mean_absolute_difference_in_changes_between_members_as_percent_of_their_mean_size": 4.4}}}]}